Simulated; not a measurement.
{"formula": "Fe2TaIn", "space_group": "Fm-3m", "property": "relaxed structure and formation energy", "method": {"name": "r²SCAN", "program": "dft", "known_error": "On magnetic metals in our tests, it missed measured formation enthalpies by 0.08 eV per atom and volumes by 2% on average. Its competing phases and elements may have used any of our builds. Put on one zero, their energies agreed within 0.13 meV per atom in nine of ten, but about one magnetic run in fifty ended in another state."}, "notes": ["A learned potential took the relaxation's first steps, and DFT finished it. No distortion of lower symmetry was looked for, except any that an order of spins or orbitals brings, so the crystal may be unstable against one.", "The values with spin–orbit coupling rest on a further run, with no atom moved and the spins started along c. All the others leave it out.", "The hull is built from a list of measured and predicted phases of these elements, in the same method. Most of those were relaxed by a learned potential and then loosely by DFT, which in a few left the potential's cell as it was.", "In our tests the cohesive energies of 22 transition metals missed by 0.4 eV per atom on average, and a compound carries its elements' errors in proportion.", "The states at the Fermi level are averaged over about 0.1 eV.", "r²SCAN puts the magnetic metals Cr, Fe and Co too low in energy beside many of their compounds, so one that has been made can seem unstable, most of all where that element is among its competing phases. In our tests, the formation energies of CoSb, Co₂P, Zr₂Co, HfCo₂, FeGe, FeSi and Cr₃Si lay about 0.1 to 0.2 eV per atom above measured ones, but those of Pt's alloys with Cr or Fe (CrPt₃, FePt, FePt₃ and Fe₃Pt) lay about as far below.", "r²SCAN can give a metal moments that are too large, or that the real one lacks, and can choose the wrong order."], "caution": "Some of these results are doubtful; see the notes after them.", "structure": {"cell": {"a": 6.215}, "sites": [["Fe", "8c", 0.25, 0.25, 0.25], ["Ta", "4a", 0, 0, 0], ["In", "4b", 0.5, 0.5, 0.5]], "relaxed_in": "r²SCAN", "before_relaxation": {"source": "a calculated one from the Open Quantum Materials Database", "space_group": "Fm-3m", "cell": {"a": 6.108}, "sites": [["Fe", "8c", 0.25, 0.25, 0.25], ["Ta", "4a", 0, 0, 0], ["In", "4b", 0.5, 0.5, 0.5]]}}, "values": {"formation_energy_eV_per_atom": 0.039, "energy_above_hull_meV_per_atom": 101, "cohesive_energy_eV_per_atom": 4.88, "band_gap_eV": 0.0, "states_at_fermi_level_per_eV_per_atom": 0.36, "unenhanced_sommerfeld_coefficient_mJ_per_K2_per_mol_of_atoms": 0.84, "density_g_per_cm3": 11.27, "volume_Å3_per_atom": 15.01, "magnetic_order": "antiferromagnetic", "kind_of_order_is_decided_in_this_method": true, "net_moment_μB_per_formula_unit": 0.0, "formation_energy_with_spin_orbit_eV_per_atom": 0.037, "band_gap_with_spin_orbit_eV": 0.0, "states_at_fermi_level_with_spin_orbit_per_eV_per_atom": 0.37, "dimensions_of_bonding": 3, "is_polar": false, "nearest_neighbours_Å": {"Fe–In": 2.69, "Fe–Ta": 2.69}, "neighbours": {"Fe": "4 In at 2.69 Å, 4 Ta at 2.69 Å and 6 Fe at 3.11 Å", "Ta": "8 Fe at 2.69 Å and 6 In at 3.11 Å", "In": "8 Fe at 2.69 Å and 6 Ta at 3.11 Å"}, "lowest_mixture_of_other_formulas": [{"formula": "TaFe2", "space_group": "P6_3/mmc", "share_of_atoms": 0.75, "formation_energy_eV_per_atom": -0.083, "structure_is_from": "the Materials Project"}, {"formula": "In", "share_of_atoms": 0.25}], "energy_above_that_mixture_meV_per_atom": 101}, "notes_on_the_results": {"notes": ["The formation energy is relative to ferromagnetic bcc Fe, bcc Ta and tetragonal In.", "No other structure of this formula was found to lie lower.", "In its magnetic order, a distortion strains the crystal by up to 0.9%, which is averaged out in the structure that is given."]}, "run_times": {"relaxation_and_ground_state": ["The learned potential PET-OMat, first guess at the structure, which DFT may not use (4 atoms): 8 s on 4 vCPUs (AMD EPYC).", "r²SCAN single point, 4 runs (spin-polarised): from 8 s (4 atoms, 8×8×8 k-mesh, light settings) to 33 s (8 atoms, 256 k-points, light settings) on 4 vCPUs (Intel Xeon), summing to 59 s.", "r²SCAN relaxation (4 atoms, 9×9×9 k-mesh, spin-polarised, 7 steps): 75 s on 4 vCPUs (Intel Xeon).", "r²SCAN relaxation (4 atoms, 15×15×15 k-mesh, spin-polarised, 4 steps): 35 s on 16 vCPUs (Intel Xeon).", "r²SCAN single point, 7 runs: from 5 s (4 atoms, 8×8×8 k-mesh, light settings) to 34 s (8 atoms, 720 k-points, spin-polarised) on 4 vCPUs (Intel Xeon), summing to 1.7 min.", "r²SCAN relaxation, 2 runs (8 atoms, spin-polarised): 12 s (338 k-points, 5 steps) and 16 s (294 k-points, 6 steps) on 16 vCPUs (Intel Xeon).", "r²SCAN single point with band energies (8 atoms, 720 k-points, bands at 186 k-points, spin-polarised): 24 s on 16 vCPUs (Intel Xeon).", "r²SCAN single point with density of states (8 atoms, 245 k-points, 1,960-point k-mesh for the density of states, spin-polarised): 10 s on 16 vCPUs (Intel Xeon).", "r²SCAN+SOC single point with density of states (8 atoms, 245 k-points, 1,960-point k-mesh for the density of states): 72 s on 16 vCPUs (Intel Xeon).", "Together these used 61 vCPU-minutes."]}}